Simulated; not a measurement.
{"formula": "MnAsO4·H2O", "space_group": "C2/c", "property": "phonon spectrum", "method": {"name": "harmonic phonons by finite displacements in r²SCAN+U", "program": "The DFT code for the forces and phonopy 4.13 for the dynamical matrices, with our own scripts for the force constants, their interpolation and the sums", "known_error": "In our tests of r²SCAN on magnetic insulators, mostly with a U, the highest optical frequency at Γ, without any longitudinal shift, was typically 1% from the measured one and at worst 35% (17 crystals), and the entropy, which lacks the spins' part, up to 22% too low (4). Those tests had phonopy's usual interpolation, and not this one, which hasn't been tested against measurement. It's least sure for the softest sound waves, which it can make too stiff or too soft, and so for the displacements, above all in layers, chains or molecules."}, "notes": ["The force constants are from frozen waves at 6 distinct wavevectors, on a superlattice that is at least 10 Å across. 2 further waves were calculated apart, and the interpolation doesn't use them.", "The LO–TO splitting is from Born charges and ε∞ found by perturbation theory with PBEsol+U, on the crystal as relaxed in PBEsol+U, with a U of 3.9 eV on Mn, so the longitudinal modes and the highest frequency are less sure than the rest.", "The optical frequencies at Γ are without the shift of the longitudinal modes.", "The sums over the modes are given whether or not the crystal survives to each temperature, and leave out anharmonicity, thermal expansion and the spins' part.", "An instability between the calculated wavevectors could be missed, as could a weak one to a uniform strain.", "The Debye temperature is that of a Debye spectrum with the same mean frequency, and can lie far from the usual one, which rests on the sound waves.", "Wavevectors q are in the reciprocal axes of the conventional cell. After ≡ comes the shortest equivalent one.", "The remaining notes are on the crystal's structure and ground state.", "In our tests on oxides, the gap in r²SCAN with a U missed measured ones by 0.5 eV on average, and was about as often too wide as too narrow.", "r²SCAN+U can choose the wrong magnetic order, or give one to a crystal that really has none."], "structure": {"cell": {"a": 6.995, "b": 7.906, "c": 7.485, "beta": 111.78}, "sites": [["Mn", "4c", 0.25, 0.25, 0], ["H", "8f", 0.0827, 0.0324, 0.7004], ["As", "4e", 0, 0.4303, 0.25], ["O", "4e", 0, 0.8932, 0.25], ["O", "8f", 0.0278, 0.3089, 0.077], ["O", "8f", 0.2154, 0.4505, 0.8462]], "relaxed_in": "r²SCAN+U (U = 1.7 eV on Mn)", "starting_structure": "a calculated one from the Materials Project"}, "values": {"has_imaginary_modes": false, "highest_frequency_cm-1": 3338, "optical_frequencies_at_gamma_cm-1": [83, 120, 121, 125, 138, 182, 188, 205, 228, 232, 238, 254, 257, 262, 267, 268, 280, 288, 297, 313, 320, 346, 358, 413, 437, 463, 482, 494, 497, 521, 534, 674, 676, 780, 782, 792, 794, 824, 869, 879, 887, 902, 910, 940, 945, 1608, 1619, 3260, 3265, 3271, 3271], "highest_longitudinal_frequency_at_gamma_cm-1": 3335, "frequencies_at_zone_boundary_cm-1": {"q = (0, 0, 1/2)": [53, 53, 95, 95, 109, 109, 134, 134, 171, 171, 217, 217, 241, 241, 249, 249, 269, 269, 278, 278, 302, 302, 325, 325, 349, 349, 423, 423, 484, 484, 497, 497, 530, 530, 683, 683, 781, 781, 794, 794, 866, 866, 886, 886, 921, 921, 951, 951, 1613, 1613, 3264, 3264, 3272, 3272], "q = (1/2, 1/2, 0)": [60, 93, 94, 120, 124, 133, 166, 170, 180, 192, 211, 225, 235, 241, 241, 256, 258, 266, 280, 281, 288, 292, 310, 315, 332, 351, 412, 419, 470, 481, 494, 512, 551, 563, 666, 670, 785, 787, 807, 812, 844, 866, 888, 891, 915, 937, 937, 946, 1610, 1622, 3258, 3268, 3281, 3302], "q = (1/2, 1/2, 1/2)": [61, 76, 93, 116, 116, 124, 173, 184, 190, 206, 217, 219, 226, 238, 246, 249, 257, 258, 274, 274, 277, 295, 308, 317, 340, 371, 401, 424, 476, 478, 496, 521, 529, 567, 666, 675, 786, 787, 804, 821, 822, 873, 886, 898, 907, 926, 945, 950, 1616, 1616, 3261, 3262, 3280, 3307], "q = (1, 0, 0) ≡ (0, 1, 0)": [98, 112, 113, 132, 140, 149, 164, 172, 200, 215, 216, 219, 223, 240, 242, 248, 258, 259, 268, 268, 281, 281, 290, 314, 348, 388, 425, 435, 456, 469, 500, 508, 537, 544, 669, 683, 788, 790, 798, 827, 841, 877, 880, 881, 918, 923, 932, 953, 1613, 1628, 3266, 3267, 3268, 3293], "q = (1, 0, 1/2)": [112, 112, 132, 132, 139, 139, 178, 178, 188, 188, 220, 220, 236, 236, 246, 246, 261, 261, 275, 275, 282, 282, 291, 291, 355, 355, 433, 433, 483, 483, 487, 487, 544, 544, 677, 677, 790, 790, 808, 808, 861, 861, 878, 878, 927, 927, 940, 940, 1621, 1621, 3265, 3265, 3282, 3282]}, "dispersion_cm-1": {"(ζ, 0, 0)": {"ζ = 0": [0, 0, 0, 83, 120, 121, 125, 138, 188, 189, 205, 228, 232, 243, 254, 257, 262, 267, 269, 280, 297, 308, 313, 320, 354, 358, 413, 437, 466, 482, 494, 497, 521, 571, 674, 676, 780, 782, 792, 820, 857, 869, 879, 887, 910, 940, 945, 951, 1608, 1619, 3260, 3271, 3271, 3317], "ζ = 1/2*": [74, 86, 111, 125, 138, 151, 152, 153, 173, 178, 217, 221, 229, 233, 248, 256, 259, 274, 278, 281, 294, 296, 302, 303, 351, 360, 410, 421, 459, 483, 491, 514, 543, 570, 666, 669, 785, 790, 809, 813, 844, 860, 890, 898, 907, 932, 938, 953, 1610, 1622, 3257, 3271, 3284, 3302], "ζ = 1": [98, 112, 113, 132, 140, 149, 164, 172, 200, 215, 216, 219, 223, 240, 242, 248, 258, 259, 268, 268, 281, 281, 290, 314, 348, 388, 425, 435, 456, 469, 500, 508, 537, 544, 669, 683, 788, 790, 798, 827, 841, 877, 880, 881, 918, 923, 932, 953, 1613, 1628, 3266, 3267, 3268, 3293]}, "(0, ζ, 0)": {"ζ = 0": [0, 0, 0, 83, 120, 121, 125, 138, 182, 190, 205, 228, 232, 238, 254, 257, 262, 268, 279, 288, 297, 298, 313, 321, 346, 371, 413, 437, 463, 482, 494, 499, 534, 549, 674, 676, 780, 792, 794, 824, 858, 879, 883, 887, 902, 916, 940, 945, 1608, 1620, 3260, 3265, 3271, 3296], "ζ = 1/2*": [58, 75, 107, 119, 130, 144, 144, 155, 183, 190, 197, 224, 233, 244, 244, 254, 255, 269, 275, 284, 284, 299, 309, 322, 326, 374, 421, 430, 471, 485, 487, 510, 535, 541, 672, 680, 789, 789, 795, 826, 850, 878, 880, 883, 912, 913, 940, 947, 1610, 1624, 3263, 3267, 3271, 3294], "ζ = 1": [98, 112, 113, 132, 140, 149, 164, 172, 200, 215, 216, 219, 223, 240, 242, 248, 258, 259, 268, 268, 281, 281, 290, 314, 348, 388, 425, 435, 456, 469, 500, 508, 537, 544, 669, 683, 788, 790, 798, 827, 841, 877, 880, 881, 918, 923, 932, 953, 1613, 1628, 3266, 3267, 3268, 3293]}, "(0, 0, ζ)": {"ζ = 0": [0, 0, 0, 83, 120, 121, 126, 138, 188, 192, 205, 228, 234, 251, 254, 257, 262, 267, 270, 280, 297, 300, 313, 320, 358, 366, 413, 437, 476, 482, 494, 497, 521, 541, 676, 687, 780, 782, 792, 795, 869, 873, 879, 887, 910, 936, 940, 945, 1608, 1619, 3260, 3271, 3271, 3272], "ζ = 1/4*": [33, 37, 60, 92, 112, 112, 135, 141, 174, 185, 209, 228, 239, 246, 248, 252, 261, 273, 275, 281, 298, 303, 318, 321, 353, 360, 414, 433, 478, 487, 490, 500, 522, 538, 678, 686, 780, 782, 793, 795, 867, 869, 883, 887, 913, 930, 947, 948, 1609, 1617, 3261, 3268, 3272, 3272], "ζ = 1/2": [53, 53, 95, 95, 109, 109, 134, 134, 171, 171, 217, 217, 241, 241, 249, 249, 269, 269, 278, 278, 302, 302, 325, 325, 349, 349, 423, 423, 484, 484, 497, 497, 530, 530, 683, 683, 781, 781, 794, 794, 866, 866, 886, 886, 921, 921, 951, 951, 1613, 1613, 3264, 3264, 3272, 3272]}}, "density_of_states": {"bin_width_cm-1": 200, "percent_of_modes": [18, 30, 15, 8, 18, 0, 0, 0, 4, 0, 0, 0, 0, 0, 0, 0, 7]}, "mean_frequency_cm-1": 698, "mean_frequency_by_element_cm-1": {"Mn": 277, "H": 1686, "As": 329, "O": 461}, "debye_temperature_of_the_mean_frequency_K": 1339, "widest_gap_cm-1": 1629, "branch_groups": [{"branches": 26, "range_cm-1": [0, 388], "kinetic_energy_percent": {"O": 63, "Mn": 19, "As": 16}}, {"branches": 2, "range_cm-1": [401, 437], "kinetic_energy_percent": {"O": 77, "As": 21}}, {"branches": 6, "range_cm-1": [455, 581], "kinetic_energy_percent": {"O": 71, "Mn": 17}}, {"branches": 2, "range_cm-1": [665, 688], "kinetic_energy_percent": {"H": 83, "O": 15}}, {"branches": 12, "range_cm-1": [780, 962], "kinetic_energy_percent": {"O": 60, "H": 32}}, {"branches": 2, "range_cm-1": [1608, 1628], "kinetic_energy_percent": {"H": 94}}, {"branches": 4, "range_cm-1": [3257, 3338], "kinetic_energy_percent": {"H": 94}}], "zero_point_energy_meV_per_atom": 129.8, "vibrational_free_energy_meV_per_atom": {"50 K": 130, "100 K": 129, "200 K": 122, "298 K": 109, "600 K": 42, "1000 K": -95}, "vibrational_entropy_J_per_K_mol_atoms": {"50 K": 0.8, "100 K": 3.4, "200 K": 9.5, "298 K": 14.9, "600 K": 27.3, "1000 K": 38.2}, "isochoric_heat_capacity_J_per_K_mol_atoms": {"50 K": 1.9, "100 K": 6.0, "200 K": 11.7, "298 K": 15.2, "600 K": 20.0, "1000 K": 22.1}, "isochoric_specific_heat_at_298_K_J_per_g_K": 0.645, "mean_on_site_force_constant_N_per_m": {"Mn": 332, "H": 244, "As": 766, "O": 330}, "rms_displacement_along_one_axis_at_298_K_Å": {"Mn": 0.078, "H": 0.155, "As": 0.073, "O": 0.1}, "rms_displacement_along_one_axis_at_0_K_Å": {"Mn": 0.04, "H": 0.131, "As": 0.035, "O": 0.061}, "rms_displacement_by_axis_at_298_K_Å": {"Mn": {"a": 0.077, "b": 0.076, "c": 0.075}, "H": {"a": 0.15, "b": 0.154, "c": 0.154}, "As": {"a": 0.068, "b": 0.071, "c": 0.072}, "O": {"a": 0.088, "b": 0.102, "c": 0.103}}}, "ground_state": {"method": "r²SCAN+U", "program": "dft", "energy_above_hull_meV_per_atom": 0, "magnetic_order": "antiferromagnetic"}, "notes_on_the_results": {"notes": ["For the interpolation, each force constant, apart from the dipoles' part, which is summed by Ewald's method, is shared among its pair's periodic images, with weights that fall as the seventh power of their distance, and the shares are then adjusted to meet Born and Huang's conditions of rotational invariance and zero stress. That leaves the modes at the superlattice's own wavevectors as they were calculated.", "Calculated apart, the lowest mode is 53 cm⁻¹ at q = (1/3, 0, −1/3), where the interpolation gives 51, and 42 cm⁻¹ at q = (0, 1/3, 0), where the interpolation gives 39.", "The zone's boundary is listed only where a wave doubles the cell. The softest mode there has 42% of its kinetic energy on As, 38% on O and 19% on Mn.", "The forces are those of its calculated antiferromagnetic order at 0 K.", "The dispersion's lines are in the reciprocal axes of the conventional cell, and run from Γ up to the wave that doubles the primitive cell. A point with * is interpolated, which is least sure for the lowest branches, and can make a real mode imaginary, or an imaginary one real. At ζ = 0 the longitudinal modes have their shift for that direction."]}, "run_times": {"this_property": ["r²SCAN+U single point, 165 runs (spin-polarised): from 21 s (36 atoms, 64 k-points) to 3.1 min (108 atoms, 24 k-points) on 16 vCPUs, summing to 2.7 h.", "PBEsol+U single point, 2 runs (36 atoms, 24 k-points, spin-polarised): 19 to 21 s each on 4 vCPUs (AMD EPYC).", "PBEsol+U single point (36 atoms, 120 k-points, spin-polarised): 18 s on 16 vCPUs (AMD EPYC).", "PBEsol+U search for the lowest filling of the orbitals (36 atoms, 8 k-points, spin-polarised, light settings): 13 s on 4 vCPUs (AMD EPYC).", "PBEsol+U relaxation (36 atoms, 24 k-points, spin-polarised, 7 steps): 15 s on 16 vCPUs (AMD EPYC).", "PBEsol+U single point with band energies, 2 runs (36 atoms, 120 k-points, spin-polarised): 21 s (bands at 22 k-points) and 33 s (bands at 84 k-points) on 16 vCPUs (AMD EPYC).", "PBEsol+U DFPT permittivity and Born charges with their ground state (36 atoms, 40 k-points, further k-points of its own for the field's response, spin-polarised): 52 s on 16 vCPUs (AMD EPYC).", "phonopy, phonon spectrum and thermal properties from given force constants (18 atoms): 5 s on 4 vCPUs (AMD EPYC).", "phonopy, phonon spectrum and thermal properties from given force constants (18 atoms): 35 s on 1 vCPU (Intel Xeon).", "phonopy, phonon density of states from given force constants (18 atoms): 12 s on 1 vCPU (Intel Xeon).", "phonopy, phonon dispersion from given force constants (18 atoms): 1 s on 1 vCPU (Intel Xeon).", "Together these used 44 vCPU-hours."]}}